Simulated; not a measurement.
{"layers_of": "I", "formula": "I", "series": "Only the coverage changes.", "face": "ε-TaN(10-11)", "about": "Part of a network of reactions for the thermal atomic layer deposition of TaN on itself. The slab was cut from the crystal at rev-vdW-DF2's lattice (a = 5.210, c = 2.913 Å), and is 9.2 Å thick, with its lowest 58% of atoms held and N outermost. In rev-vdW-DF2 it had the lowest surface energy of 12 endings with the film's own formula, of 4 low-index faces that aren't polar, each in its smallest cell. In rev-vdW-DF2's tests of this slab with Cl, CO and an adatom, a finer k-mesh than the energies' moved an energy of adsorption by up to 0.02 eV (0.7%), a wider cell (where the site was the same) by 0.006 eV (0.3%), and more held layers by 0.03 eV (1.1%), where the percentages are of those energies' mean size. Vibrations are taken on a rigid slab, so by the reduced mass the stretch of a bond to one of its N, other than H's, can be a quarter or more too low. The film is taken to be this form of the crystal, though it may grow in another, or be amorphous.", "method": "Plane-wave PAW DFT in our DFT code. rev-vdW-DF2 made the structures and vibrations, from starts that learned potentials proposed, and r²SCAN+rVV10, optB88-vdW and RPBE are single points on those structures. optB88-vdW is close kin to rev-vdW-DF2, so their agreement shows little. RPBE has no dispersion, so it binds large fragments too weakly, to the slab and to each other. A star marks what is adsorbed. Energies are electronic, with no zero-point energy unless they say so. PET-MAD ran with D3 dispersion. The slab is Ta48N48, with its lowest 56 atoms held, in a cell of 1.12 nm² by 25 Å, with a dipole correction. Its k-mesh is 2×2 shifted for structures and 3×3 shifted for energies, which are extrapolated from a Gaussian smearing of 0.2 eV. Each energy had a search for lower electronic states. rev-vdW-DF2's also tested for a magnet, and the other methods have spin only where it found one. Each layer is the lowest that was found with every copy whole and touching the slab, and with no atom of the slab over about 1.8 Å from its site. It has to repeat with the cell, so an order that doesn't fit is missed. Copies may not come within bonding distance, of about 1.25 single bonds, except by metal, Si or B atoms, or as bare P. Nothing here tests a layer against breaking up, or against a compound of the film.", "known_errors": ["Against 9 binding energies of H, O and small molecules on Ru, Rh and Ir, derived from measurements, the mean absolute error was 0.33 eV (29% of the mean size) in rev-vdW-DF2, 0.49 (43%) in r²SCAN+rVV10, 0.33 (29%) in optB88-vdW and 0.29 (25%) in RPBE. In rev-vdW-DF2, all of them were too strong. RPBE's error is mostly that of NH₃ and two alkanes, which it binds too weakly or not at all. In rev-vdW-DF2, 7 differences between them of over 0.2 eV (0.61 on average) were 25% off, and 100% had the right sign. So rev-vdW-DF2 missed our pass mark (0.2 eV and 25%, with differences under 50% off and 85% right in sign). Trends between faces are barely tested. No measured case had a halogen, a precursor or a large ligand, or was on Mo or a compound.", "Against the 7 densest layers seen in vacuum on Ru and Rh, the mean absolute error was 0.10 of a layer (17% of the mean size) in rev-vdW-DF2, 0.14 (23%) in r²SCAN+rVV10, 0.10 (17%) in optB88-vdW and 0.08 (14%) in RPBE. Ours end where one more molecule binds by under 30 kT, partly at assumed temperatures, and Cl's and Br's were 56% and 31% too dense in rev-vdW-DF2, though slow sticking may limit the measured ones. Against 2 measured falls of binding with coverage on Ru, the mean absolute error was 0.18 eV (41% of the mean size) in rev-vdW-DF2, 0.15 (34%) in r²SCAN+rVV10, 0.18 (40%) in optB88-vdW and 0.07 (16%) in RPBE. So rev-vdW-DF2 met our pass mark (20% in the layers, and 0.2 eV and 50% in the falls). No measured case was of a large ligand, or on Mo or a compound.", "For 42 random fragments and faces, a search twice as long from another seed differed by 0.010 eV a copy on average over 216 counts (4% of their mean change with coverage), and 0.24 at worst, where no atom of the slab had moved by over 0.8 Å. Where one had, it was 0.037 eV a copy on average over 69 counts (11% of their mean change with coverage), and 0.23 at worst.", "In 54 random cases with no spin in the narrower cells, VASP's r²SCAN+rVV10 gave the changes in a copy's mean energy with coverage within 0.011 eV of this program's on average (2.4% of their mean size), and 0.05 eV at worst."], "search": "At each count the learned potential PET-MAD began 64 to 80 relaxations, of ordered and random arrangements and of changes to the lowest. Another learned potential also ranked the lowest, with short anneals. DFT relaxed up to 4 of each count, and a lower one may exist.", "reaction": "½ I2(g) → I*", "how_to_read": "A further copy's energy is the mean for those added since the row before. Structures have z from the clean slab's highest atom. Only the last listed copy vibrates, with everything else still, and it needn't be a typical one.", "clean_face_in_rev-vdW-DF2": {"sides_Å": [[10.74, 0.0], [0.0, 10.42]], "repeats_of_its_smallest_cell": 4, "work_function_eV": 4.28, "highest_atoms_Å": "N 3.90 6.23 -2.36; N 9.27 8.84 -2.36; N 3.90 1.02 -2.36; N 9.27 3.63 -2.36; N 3.04 3.61 -1.82; N 8.41 6.21 -1.82; N 3.04 8.82 -1.82; N 8.41 1.00 -1.82; Ta 4.98 2.63 -1.22; Ta 10.35 5.23 -1.22; Ta 4.98 7.84 -1.22; Ta 10.35 0.02 -1.22; Ta 1.49 2.60 -0.89; Ta 6.86 5.21 -0.89; Ta 1.49 7.81 -0.89; Ta 6.86 0.00 -0.89; N 1.63 5.80 -0.83; N 7.01 8.41 -0.83; N 1.64 0.59 -0.83; N 7.01 3.20 -0.83; Ta 3.73 5.24 -0.56; Ta 9.10 7.85 -0.56; Ta 3.73 0.03 -0.56; Ta 9.10 2.64 -0.56; N 10.74 3.59 0.00; N 5.37 6.20 0.00; N 10.74 8.80 0.00; N 5.37 0.99 0.00"}, "layers": [{"copies": 1, "per_nm²": 0.9, "each_further_copy_eV": {"rev-vdW-DF2": -2.68, "r²SCAN+rVV10": -2.94, "optB88-vdW": -2.72, "RPBE": -2.2, "range": "0.74 eV, 28% of their mean size (0.26 eV without RPBE)", "signs": "agree"}, "in_rev-vdW-DF2": {"copies_by_their_bonds": {"I to 2 Ta": 1}, "bonds_to_the_slab_Å": {"I–Ta": "2.83 to 3.07"}, "mean_bader_charge_e": -0.48, "work_function_eV": 4.35, "largest_move_of_a_slab_atom_Å": 0.06, "the_last_copy's_wavenumbers_cm-1": "35 62 119", "structure_Å": "I 3.01 3.53 1.65"}}, {"copies": 2, "per_nm²": 1.8, "each_further_copy_eV": {"rev-vdW-DF2": -2.74, "r²SCAN+rVV10": -3.02, "optB88-vdW": -2.77, "RPBE": -2.22, "range": "0.80 eV, 30% of their mean size (0.28 eV without RPBE)", "signs": "agree"}, "mean_of_all_copies_eV": {"rev-vdW-DF2": -2.71, "r²SCAN+rVV10": -2.98, "optB88-vdW": -2.74, "RPBE": -2.21}, "in_rev-vdW-DF2": {"copies_by_their_bonds": {"I to 2 Ta": 2}, "bonds_to_the_slab_Å": {"I–Ta": "2.84 to 3.07"}, "to_the_nearest_other_copy_Å": "5.21", "mean_bader_charge_e": -0.48, "work_function_eV": 4.32, "largest_move_of_a_slab_atom_Å": 0.06, "the_last_copy's_wavenumbers_cm-1": "34 62 120", "structure_Å": "I 8.44 6.09 1.62; I 8.44 0.88 1.62"}}, {"copies": 3, "per_nm²": 2.7, "each_further_copy_eV": {"rev-vdW-DF2": -2.7, "r²SCAN+rVV10": -2.94, "optB88-vdW": -2.74, "RPBE": -2.19, "range": "0.75 eV, 28% of their mean size (0.24 eV without RPBE)", "signs": "agree"}, "mean_of_all_copies_eV": {"rev-vdW-DF2": -2.71, "r²SCAN+rVV10": -2.97, "optB88-vdW": -2.74, "RPBE": -2.2}, "in_rev-vdW-DF2": {"copies_by_their_bonds": {"I to 2 Ta": 3}, "bonds_to_the_slab_Å": {"I–Ta": "2.83 to 3.09"}, "to_the_nearest_other_copy_Å": "5.17 to 5.88", "mean_bader_charge_e": -0.47, "work_function_eV": 4.37, "largest_move_of_a_slab_atom_Å": 0.07, "the_last_copy's_wavenumbers_cm-1": "35 64 118", "structure_Å": "I 3.07 8.71 1.63; I 8.35 6.14 1.65; I 3.04 3.47 1.62"}}, {"copies": 4, "per_nm²": 3.6, "each_further_copy_eV": {"rev-vdW-DF2": -2.75, "r²SCAN+rVV10": -3.03, "optB88-vdW": -2.79, "RPBE": -2.22, "range": "0.81 eV, 30% of their mean size (0.28 eV without RPBE)", "signs": "agree"}, "mean_of_all_copies_eV": {"rev-vdW-DF2": -2.72, "r²SCAN+rVV10": -2.98, "optB88-vdW": -2.75, "RPBE": -2.21}, "in_rev-vdW-DF2": {"copies_by_their_bonds": {"I to 2 Ta": 4}, "bonds_to_the_slab_Å": {"I–Ta": "2.84 to 3.07"}, "to_the_nearest_other_copy_Å": "5.21", "mean_bader_charge_e": -0.47, "work_function_eV": 4.33, "largest_move_of_a_slab_atom_Å": 0.07, "the_last_copy's_wavenumbers_cm-1": "37 62 119", "structure_Å": "I 3.03 3.49 1.63; I 8.40 0.89 1.63; I 3.03 8.71 1.63; I 8.40 6.10 1.63"}}, {"copies": 5, "per_nm²": 4.5, "each_further_copy_eV": {"rev-vdW-DF2": -1.16, "r²SCAN+rVV10": -1.29, "optB88-vdW": -1.2, "RPBE": -0.51, "range": "0.78 eV, 75% of their mean size (0.13 eV without RPBE)", "signs": "agree"}, "mean_of_all_copies_eV": {"rev-vdW-DF2": -2.41, "r²SCAN+rVV10": -2.64, "optB88-vdW": -2.44, "RPBE": -1.87}, "in_rev-vdW-DF2": {"copies_by_their_bonds": {"I to 2 Ta": 4, "I to 1 Ta": 1}, "bonds_to_the_slab_Å": {"I–Ta": "2.70 to 3.15"}, "to_the_nearest_other_copy_Å": "3.61 to 5.02", "mean_bader_charge_e": -0.44, "work_function_eV": 4.66, "largest_move_of_a_slab_atom_Å": 0.24, "the_last_copy_is_bonded": "I to 2 Ta", "the_last_copy's_wavenumbers_cm-1": "36 55 123", "structure_Å": "I 2.92 4.77 2.09; I 4.02 8.51 1.46; I 8.48 0.84 1.60; I 2.19 11.66 1.88; I 8.44 6.14 1.65"}}, {"copies": 6, "per_nm²": 5.4, "each_further_copy_eV": {"rev-vdW-DF2": -1.18, "r²SCAN+rVV10": -1.3, "optB88-vdW": -1.17, "RPBE": -0.31, "range": "0.99 eV, 100% of their mean size (0.13 eV without RPBE)", "signs": "agree"}, "mean_of_all_copies_eV": {"rev-vdW-DF2": -2.2, "r²SCAN+rVV10": -2.42, "optB88-vdW": -2.23, "RPBE": -1.61}, "in_rev-vdW-DF2": {"copies_by_their_bonds": {"I to 2 Ta": 6}, "bonds_to_the_slab_Å": {"I–Ta": "2.81 to 3.10"}, "to_the_nearest_other_copy_Å": "3.64 to 4.40", "mean_bader_charge_e": -0.43, "work_function_eV": 4.75, "largest_move_of_a_slab_atom_Å": 0.22, "the_last_copy's_wavenumbers_cm-1": "70 93 125", "structure_Å": "I 3.06 8.74 1.63; I 3.06 3.53 1.63; I 7.49 3.81 1.87; I 7.49 9.02 1.87; I 10.18 1.03 1.55; I 10.18 6.25 1.55"}}, {"copies": 7, "per_nm²": 6.3, "each_further_copy_eV": {"rev-vdW-DF2": -0.85, "r²SCAN+rVV10": -0.92, "optB88-vdW": -0.87, "RPBE": -0.12, "range": "0.80 eV, 116% of their mean size (0.07 eV without RPBE)", "signs": "agree"}, "mean_of_all_copies_eV": {"rev-vdW-DF2": -2.01, "r²SCAN+rVV10": -2.2, "optB88-vdW": -2.04, "RPBE": -1.4}, "in_rev-vdW-DF2": {"copies_by_their_bonds": {"I to 3 Ta": 3, "I to 1 Ta": 2, "I to 2 Ta": 2}, "bonds_to_the_slab_Å": {"I–Ta": "2.70 to 3.50"}, "to_the_nearest_other_copy_Å": "3.53 to 3.66", "mean_bader_charge_e": -0.4, "work_function_eV": 4.96, "largest_move_of_a_slab_atom_Å": 0.23, "the_last_copy_is_bonded": "I to 2 Ta", "the_last_copy's_wavenumbers_cm-1": "68 76 114", "structure_Å": "I 2.17 0.26 2.10; I 8.62 7.30 2.15; I 9.00 0.55 1.39; I 7.71 3.89 1.89; I 5.18 8.87 1.48; I 3.95 3.38 1.47; I 2.26 6.68 1.82"}}], "denser_layers": "With 8 copies DFT's relaxations left no such layer: a copy rose out of contact with the slab (4 starts). So the last row is where the search ended, and a real layer may saturate before or after it.", "whether_the_methods_agree_on_further_copies": {"margin_eV": 0.05, "on_each_member's_sign": {"agree": 7, "disagree": 0}, "on_each_pair's_order": {"agree": 14, "disagree": 0, "too_close_to_tell": 7}}, "run_times": ["a search for a fragment's layers with the learned potential PET-MAD (108 atoms): 1,324 s on 16 vCPUs (AMD EPYC).", "anneals by molecular dynamics, and relaxations with a learned potential, and not DFT, 8 runs (97 to 104 atoms): 97 to 165 s each on one shared H100.", "relaxations with a learned potential, and not DFT, 8 runs (97 to 104 atoms): 1 to 2 s each on one shared H100.", "rev-vdW-DF2 relaxation of a slab in our DFT code, 22 runs (96 to 104 atoms): 72 to 1,234 s each on 16 vCPUs (AMD EPYC, Intel Xeon).", "rev-vdW-DF2 single point on a slab in our DFT code, with a search for lower electronic states, 9 runs (96 to 103 atoms): 51 to 1,994 s each on 16 vCPUs (AMD EPYC, Intel Xeon).", "r²SCAN+rVV10 single point on a slab in our DFT code, with a search for lower electronic states, 8 runs (96 to 103 atoms): 280 to 700 s each on 16 vCPUs (AMD EPYC, Intel Xeon).", "optB88-vdW single point on a slab in our DFT code, with a search for lower electronic states, 8 runs (96 to 103 atoms): 78 to 278 s each on 16 vCPUs (AMD EPYC, Intel Xeon).", "RPBE single point on a slab in our DFT code, with a search for lower electronic states, 8 runs (96 to 103 atoms): 78 to 169 s each on 16 vCPUs (AMD EPYC, Intel Xeon).", "rev-vdW-DF2 force constants of an adsorbate by finite differences in our DFT code, 7 runs (97 to 103 atoms): 122 to 359 s each on 16 vCPUs (AMD EPYC, Intel Xeon)."]}